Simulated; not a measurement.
{"formula": "HfTiGe", "space_group": "I4/mmm", "property": "relaxed structure and formation energy", "method": {"name": "r²SCAN", "program": "dft", "known_error": "On alloys and other crystals with few anions or none in our tests, it missed measured formation enthalpies by 0.05 eV per atom and volumes by 1.5% on average. Its competing phases and elements may have used any of our builds. Put on one zero, their energies agreed within 0.13 meV per atom in nine of ten, but about one magnetic run in fifty ended in another state."}, "notes": ["A learned potential took the relaxation's first steps, and DFT finished it. No distortion of lower symmetry was looked for, except any that an order of spins or orbitals brings, so the crystal may be unstable against one.", "The values with spin–orbit coupling rest on a further run, with no atom moved and the spins started along c. All the others leave it out.", "The hull is built from a list of measured and predicted phases of these elements, in the same method. Most of those were relaxed by a learned potential and then loosely by DFT, which in a few left the potential's cell as it was.", "In our tests the cohesive energies of 22 transition metals missed by 0.4 eV per atom on average, and a compound carries its elements' errors in proportion.", "The states at the Fermi level are averaged over about 0.1 eV.", "The formation energy is relative to hcp Hf, ω-Ti (lower in r²SCAN than its usual form) and diamond Ge.", "r²SCAN can give a metal moments that are too large, or that the real one lacks, and can choose the wrong order."], "caution": "Some of these results are doubtful; see the notes after them.", "values": {"formation_energy_eV_per_atom": -0.744, "energy_above_hull_meV_per_atom": 7, "cohesive_energy_eV_per_atom": 5.72, "band_gap_eV": 0.0, "states_at_fermi_level_per_eV_per_atom": 0.52, "unenhanced_sommerfeld_coefficient_mJ_per_K2_per_mol_of_atoms": 1.22, "density_g_per_cm3": 9.33, "volume_Å3_per_atom": 17.75, "magnetic_order": "antiferromagnetic", "kind_of_order_is_decided_in_this_method": true, "net_moment_μB_per_formula_unit": 0.0, "formation_energy_with_spin_orbit_eV_per_atom": -0.745, "band_gap_with_spin_orbit_eV": 0.0, "states_at_fermi_level_with_spin_orbit_per_eV_per_atom": 0.52, "dimensions_of_bonding": 3, "is_polar": false, "nearest_neighbours_Å": {"Ti–Ti": 2.69, "Ti–Ge": 2.72, "Hf–Ge": 2.78}, "neighbours": {"Hf": "5 Ge at 2.78 Å, 4 Ti at 3.24 Å and 4 Hf at 3.41 Å", "Ti": "4 Ti at 2.69 Å, 4 Ge at 2.72 Å and 4 Hf at 3.24 Å [distorted cuboctahedron]", "Ge": "4 Ti at 2.72 Å and 5 Hf at 2.78 Å"}, "shortest_distances_of_other_pairs_Å": {"Ge–Ge": 3.8}, "lowest_mixture_of_other_formulas": [{"formula": "Hf3Ti2Ge3", "space_group": "P6_3/mcm", "share_of_atoms": 0.667, "formation_energy_eV_per_atom": -0.81, "structure_is_from": "OQMD"}, {"formula": "HfTi2Ge", "space_group": "Cmcm", "share_of_atoms": 0.333, "formation_energy_eV_per_atom": -0.559, "structure_is_from": "Alexandria"}], "energy_above_that_mixture_meV_per_atom": -18}, "structure": {"cell": {"a": 3.805, "c": 14.711}, "sites": [["Hf", "4e", 0, 0, 0.1787], ["Ti", "4c", 0, 0.5, 0], ["Ge", "4e", 0, 0, 0.3679]], "relaxed_in": "r²SCAN", "before_relaxation": {"source": "a calculated one from the Alexandria database", "space_group": "I4/mmm", "cell": {"a": 3.792, "c": 14.859}, "sites": [["Hf", "4e", 0, 0, 0.1793], ["Ti", "4c", 0, 0.5, 0], ["Ge", "4e", 0, 0, 0.368]]}}, "notes_on_the_results": {"notes": ["The crystal lies 7 meV per atom above another structure of this formula, one from OQMD in space group P-62m. That structure has a formation energy of −0.752 eV per atom and 17.7 Å³ per atom, and is listed with 9 atoms in its primitive cell. On its own mesh of k-points, that structure's gap is zero in r²SCAN.", "The relaxed crystal is itself among the listed phases, one from our own calculations."]}, "run_times": {"relaxation_and_ground_state": ["The learned potential PET-MAD, first guess at the structure, which DFT may not use (6 atoms): 13 s on 4 vCPUs (AMD EPYC).", "r²SCAN single point, 6 runs: from 6 s (6 atoms, 400 k-points, light settings) to 26 s (6 atoms, 800 k-points, spin-polarised) on 4 vCPUs (AMD EPYC), summing to 92 s.", "r²SCAN single point, 9 runs (spin-polarised): from 12 s (12 atoms, 200 k-points, light settings) to 80 s (24 atoms, 200 k-points) on 16 vCPUs (AMD EPYC), summing to 5.1 min.", "r²SCAN relaxation, 4 runs (spin-polarised): from 10 s (6 atoms, 400 k-points, 5 steps) to 70 s (24 atoms, 100 k-points, 5 steps) on 16 vCPUs (AMD EPYC), summing to 2.6 min.", "r²SCAN single point, 2 runs (spin-polarised, light settings): 76 s (6 atoms, 400 k-points) and 2.1 min (12 atoms, 200 k-points) on 4 vCPUs (AMD EPYC).", "r²SCAN single point with band energies (12 atoms, 400 k-points, bands at 123 k-points, spin-polarised): 29 s on 16 vCPUs (AMD EPYC).", "r²SCAN single point with density of states (12 atoms, 98 k-points, 784-point k-mesh for the density of states, spin-polarised): 13 s on 16 vCPUs (AMD EPYC).", "r²SCAN+SOC single point with density of states (12 atoms, 98 k-points, 784-point k-mesh for the density of states): 53 s on 16 vCPUs (AMD EPYC).", "Together these used 2.8 vCPU-hours."]}}